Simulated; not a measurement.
{"series": "A free film of a compound in the phase monoclinic (P2₁/c) with (100) faces, 6 layers of cations thick, at its crystal's own lattice, with 1 × (O replaced by NH) on each face of the cell", "what_changes": "the compound", "about": "These values are gathered from the members' own records, and the series may have further members that aren't given here. A pair of members is compared in the methods that have both. The methods disagree on it if two put it in opposite orders, each by more than any stated margin, and it's otherwise too close to tell if one is within that margin. Signs are counted likewise. A percentage is null where the mean size is within the margin. Agreement between methods doesn't show that they're right.", "quantities": [{"quantity": "the mean surface energy of its two faces, against free NH3 and H2O at 0 K, in J/m²", "methods_and_checks": ["Single points, in VASP unless another code is named, on r²SCAN+rVV10 structures that the learned potential PET-MAD searched, at 0 K with static nuclei. One-shot HSE06 is HSE06's energy and levels on r²SCAN+rVV10's orbitals, without self-consistency. It hasn't been checked against measurements. A search with twice the effort, from another seed, found a lower form, by over 0.02 J/m², in 3 of 34 films with an ending or moved ions that keep their phase. The largest gain was 0.09 J/m², or 8% of their mean surface energy. The records give the forms so found, but a film with no such start may have missed as much."], "members": [{"member": "HfO2", "r²SCAN+rVV10": 2.857, "r²SCAN": 2.642, "PBEsol": 2.372, "LDA": 2.566, "one-shot HSE06": 2.408, "HSE06": 2.403}, {"member": "ZrO2", "r²SCAN+rVV10": 2.636, "r²SCAN": 2.438, "PBEsol": 2.189, "LDA": 2.392, "one-shot HSE06": 2.243, "HSE06": 2.243}, {"member": "Hf0.5Zr0.5O2", "r²SCAN+rVV10": 2.742, "r²SCAN": 2.535, "PBEsol": 2.277, "LDA": 2.477, "one-shot HSE06": 2.325, "HSE06": 2.323}], "agreement": {"margin": 0.02, "all methods": {"on_each_member's_sign": {"agree": 3, "disagree": 0}, "on_each_pair's_order": {"agree": 3, "disagree": 0}}, "r²SCAN against r²SCAN+rVV10": {"on_each_member's_sign": {"agree": 3, "disagree": 0}, "on_each_pair's_order": {"agree": 3, "disagree": 0}, "mean_difference": -0.207, "mean_absolute_difference_as_percent_of_the_mean_size": 7.5, "mean_absolute_difference_in_changes_between_members_as_percent_of_their_mean_size": 7.7}, "PBEsol against r²SCAN+rVV10": {"on_each_member's_sign": {"agree": 3, "disagree": 0}, "on_each_pair's_order": {"agree": 3, "disagree": 0}, "mean_difference": -0.466, "mean_absolute_difference_as_percent_of_the_mean_size": 17.0, "mean_absolute_difference_in_changes_between_members_as_percent_of_their_mean_size": 17.2}, "LDA against r²SCAN+rVV10": {"on_each_member's_sign": {"agree": 3, "disagree": 0}, "on_each_pair's_order": {"agree": 3, "disagree": 0}, "mean_difference": -0.267, "mean_absolute_difference_as_percent_of_the_mean_size": 9.7, "mean_absolute_difference_in_changes_between_members_as_percent_of_their_mean_size": 21.3}, "one-shot HSE06 against r²SCAN+rVV10": {"on_each_member's_sign": {"agree": 3, "disagree": 0}, "on_each_pair's_order": {"agree": 3, "disagree": 0}, "mean_difference": -0.42, "mean_absolute_difference_as_percent_of_the_mean_size": 15.3, "mean_absolute_difference_in_changes_between_members_as_percent_of_their_mean_size": 25.3}, "HSE06 against r²SCAN+rVV10": {"on_each_member's_sign": {"agree": 3, "disagree": 0}, "on_each_pair's_order": {"agree": 3, "disagree": 0}, "mean_difference": -0.422, "mean_absolute_difference_as_percent_of_the_mean_size": 15.4, "mean_absolute_difference_in_changes_between_members_as_percent_of_their_mean_size": 27.6}}}, {"quantity": "the film's energy over the compound's usual crystal, against free NH3 and H2O at 0 K, in meV per cation", "methods_and_checks": ["Single points, in VASP unless another code is named, on r²SCAN+rVV10 structures that the learned potential PET-MAD searched, at 0 K with static nuclei. One-shot HSE06 is HSE06's energy and levels on r²SCAN+rVV10's orbitals, without self-consistency. It hasn't been checked against measurements. A search with twice the effort, from another seed, found a lower form, by over 0.02 J/m², in 3 of 34 films with an ending or moved ions that keep their phase. The largest gain was 0.09 J/m², or 8% of their mean surface energy. The records give the forms so found, but a film with no such start may have missed as much."], "members": [{"member": "HfO2", "r²SCAN+rVV10": 808.4, "r²SCAN": 747.7, "PBEsol": 671.2, "LDA": 726.2, "one-shot HSE06": 681.5, "HSE06": 679.9}, {"member": "ZrO2", "r²SCAN+rVV10": 759.4, "r²SCAN": 702.3, "PBEsol": 630.5, "LDA": 688.9, "one-shot HSE06": 646.1, "HSE06": 646.0}, {"member": "Hf0.5Zr0.5O2", "r²SCAN+rVV10": 782.8, "r²SCAN": 723.8, "PBEsol": 650.1, "LDA": 707.0, "one-shot HSE06": 663.8, "HSE06": 663.0}], "agreement": {"margin": 3.0, "all methods": {"on_each_member's_sign": {"agree": 3, "disagree": 0}, "on_each_pair's_order": {"agree": 3, "disagree": 0}}, "r²SCAN against r²SCAN+rVV10": {"on_each_member's_sign": {"agree": 3, "disagree": 0}, "on_each_pair's_order": {"agree": 3, "disagree": 0}, "mean_difference": -58.9, "mean_absolute_difference_as_percent_of_the_mean_size": 7.5, "mean_absolute_difference_in_changes_between_members_as_percent_of_their_mean_size": 7.3}, "PBEsol against r²SCAN+rVV10": {"on_each_member's_sign": {"agree": 3, "disagree": 0}, "on_each_pair's_order": {"agree": 3, "disagree": 0}, "mean_difference": -133.0, "mean_absolute_difference_as_percent_of_the_mean_size": 17.0, "mean_absolute_difference_in_changes_between_members_as_percent_of_their_mean_size": 16.9}, "LDA against r²SCAN+rVV10": {"on_each_member's_sign": {"agree": 3, "disagree": 0}, "on_each_pair's_order": {"agree": 3, "disagree": 0}, "mean_difference": -76.2, "mean_absolute_difference_as_percent_of_the_mean_size": 9.7, "mean_absolute_difference_in_changes_between_members_as_percent_of_their_mean_size": 23.9}, "one-shot HSE06 against r²SCAN+rVV10": {"on_each_member's_sign": {"agree": 3, "disagree": 0}, "on_each_pair's_order": {"agree": 3, "disagree": 0}, "mean_difference": -120.0, "mean_absolute_difference_as_percent_of_the_mean_size": 15.3, "mean_absolute_difference_in_changes_between_members_as_percent_of_their_mean_size": 27.8}, "HSE06 against r²SCAN+rVV10": {"on_each_member's_sign": {"agree": 3, "disagree": 0}, "on_each_pair's_order": {"agree": 3, "disagree": 0}, "mean_difference": -121.0, "mean_absolute_difference_as_percent_of_the_mean_size": 15.4, "mean_absolute_difference_in_changes_between_members_as_percent_of_their_mean_size": 30.8}}}, {"quantity": "the film's gap, in eV", "methods_and_checks": ["Single points, in VASP unless another code is named, on r²SCAN+rVV10 structures that the learned potential PET-MAD searched, at 0 K with static nuclei. One-shot HSE06 is HSE06's energy and levels on r²SCAN+rVV10's orbitals, without self-consistency. The crystals' ionisation energies in HSE06, one-shot or self-consistent, against 9 from photoemission on oxides and GaN: 7% off on average (our mark is 10%), and 3 are too large in size; the changes between them are 71% off (mark 50%), and 24 of 27 go the right way. This missed our marks. A search with twice the effort, from another seed, found a lower form, by over 0.02 J/m², in 3 of 34 films with an ending or moved ions that keep their phase. The largest gain was 0.09 J/m², or 8% of their mean surface energy. The records give the forms so found, but a film with no such start may have missed as much. With hydrogen on the faces, the levels depend on which of several nearly tied arrangements is lowest. In 33 of our first 94 watered films with several forms, those within 0.1 eV of each other differed by over 0.5 eV in the vacuum's step, and by up to 1.9 eV, or 30% of an ionisation energy. One-shot gaps are wider than self-consistent ones by 10% in TiO2, 32% in CeO2, and within 5% of them in our other compounds that had both."], "members": [{"member": "HfO2", "r²SCAN+rVV10": 4.25, "one-shot HSE06": 5.25, "HSE06": 5.17}, {"member": "ZrO2", "r²SCAN+rVV10": 4.09, "one-shot HSE06": 5.15, "HSE06": 5.09}, {"member": "Hf0.5Zr0.5O2", "r²SCAN+rVV10": 4.18, "one-shot HSE06": 5.25, "HSE06": 5.15}], "agreement": {"margin": 0.05, "all methods": {"on_each_member's_sign": {"agree": 3, "disagree": 0}, "on_each_pair's_order": {"agree": 2, "disagree": 0, "too_close_to_tell": 1}}, "one-shot HSE06 against r²SCAN+rVV10": {"on_each_member's_sign": {"agree": 3, "disagree": 0}, "on_each_pair's_order": {"agree": 2, "disagree": 0, "too_close_to_tell": 1}, "mean_difference": 1.04, "mean_absolute_difference_as_percent_of_the_mean_size": 25.0, "mean_absolute_difference_in_changes_between_members_as_percent_of_their_mean_size": 43.8}, "HSE06 against r²SCAN+rVV10": {"on_each_member's_sign": {"agree": 3, "disagree": 0}, "on_each_pair's_order": {"agree": 2, "disagree": 0, "too_close_to_tell": 1}, "mean_difference": 0.963, "mean_absolute_difference_as_percent_of_the_mean_size": 23.1, "mean_absolute_difference_in_changes_between_members_as_percent_of_their_mean_size": 50.0}}}, {"quantity": "the crystal's ionisation energy through the film's faces, as their mean, in eV", "methods_and_checks": ["Single points, in VASP unless another code is named, on r²SCAN+rVV10 structures that the learned potential PET-MAD searched, at 0 K with static nuclei. One-shot HSE06 is HSE06's energy and levels on r²SCAN+rVV10's orbitals, without self-consistency. The crystals' ionisation energies in HSE06, one-shot or self-consistent, against 9 from photoemission on oxides and GaN: 7% off on average (our mark is 10%), and 3 are too large in size; the changes between them are 71% off (mark 50%), and 24 of 27 go the right way. This missed our marks. A search with twice the effort, from another seed, found a lower form, by over 0.02 J/m², in 3 of 34 films with an ending or moved ions that keep their phase. The largest gain was 0.09 J/m², or 8% of their mean surface energy. The records give the forms so found, but a film with no such start may have missed as much. With hydrogen on the faces, the levels depend on which of several nearly tied arrangements is lowest. In 33 of our first 94 watered films with several forms, those within 0.1 eV of each other differed by over 0.5 eV in the vacuum's step, and by up to 1.9 eV, or 30% of an ionisation energy. One-shot gaps are wider than self-consistent ones by 10% in TiO2, 32% in CeO2, and within 5% of them in our other compounds that had both."], "members": [{"member": "HfO2", "r²SCAN+rVV10": 6.35, "one-shot HSE06": 7.09, "HSE06": 7.04}, {"member": "ZrO2", "r²SCAN+rVV10": 6.34, "one-shot HSE06": 7.07, "HSE06": 7.02}, {"member": "Hf0.5Zr0.5O2", "r²SCAN+rVV10": 6.35, "one-shot HSE06": 7.08, "HSE06": 7.02}], "agreement": {"margin": 0.05, "all methods": {"on_each_member's_sign": {"agree": 3, "disagree": 0}, "on_each_pair's_order": {"agree": 0, "disagree": 0, "too_close_to_tell": 3}}, "one-shot HSE06 against r²SCAN+rVV10": {"on_each_member's_sign": {"agree": 3, "disagree": 0}, "on_each_pair's_order": {"agree": 0, "disagree": 0, "too_close_to_tell": 3}, "mean_difference": 0.733, "mean_absolute_difference_as_percent_of_the_mean_size": 11.6, "mean_absolute_difference_in_changes_between_members_as_percent_of_their_mean_size": null}, "HSE06 against r²SCAN+rVV10": {"on_each_member's_sign": {"agree": 3, "disagree": 0}, "on_each_pair's_order": {"agree": 0, "disagree": 0, "too_close_to_tell": 3}, "mean_difference": 0.68, "mean_absolute_difference_as_percent_of_the_mean_size": 10.7, "mean_absolute_difference_in_changes_between_members_as_percent_of_their_mean_size": null}}}, {"quantity": "the energy of the change from the bare film, against free NH3 and H2O at 0 K, in eV for each (O replaced by NH)", "methods_and_checks": ["Single points, in VASP unless another code is named, on r²SCAN+rVV10 structures that the learned potential PET-MAD searched, at 0 K with static nuclei. One-shot HSE06 is HSE06's energy and levels on r²SCAN+rVV10's orbitals, without self-consistency. It hasn't been checked against measurements. A search with twice the effort, from another seed, found a lower form, by over 0.02 J/m², in 3 of 34 films with an ending or moved ions that keep their phase. The largest gain was 0.09 J/m², or 8% of their mean surface energy. The records give the forms so found, but a film with no such start may have missed as much."], "members": [{"member": "HfO2", "r²SCAN+rVV10": 1.112, "r²SCAN": 1.15, "PBEsol": 0.946, "LDA": 0.902, "one-shot HSE06": 0.989, "HSE06": 0.986}, {"member": "ZrO2", "r²SCAN+rVV10": 1.184, "r²SCAN": 1.222, "PBEsol": 1.022, "LDA": 0.991, "one-shot HSE06": 1.066, "HSE06": 1.068}, {"member": "Hf0.5Zr0.5O2", "r²SCAN+rVV10": 1.162, "r²SCAN": 1.199, "PBEsol": 0.994, "LDA": 0.958, "one-shot HSE06": 1.041, "HSE06": 1.042}], "agreement": {"margin": 0.03, "all methods": {"on_each_member's_sign": {"agree": 3, "disagree": 0}, "on_each_pair's_order": {"agree": 2, "disagree": 0, "too_close_to_tell": 1}}, "r²SCAN against r²SCAN+rVV10": {"on_each_member's_sign": {"agree": 3, "disagree": 0}, "on_each_pair's_order": {"agree": 2, "disagree": 0, "too_close_to_tell": 1}, "mean_difference": 0.0377, "mean_absolute_difference_as_percent_of_the_mean_size": 3.3, "mean_absolute_difference_in_changes_between_members_as_percent_of_their_mean_size": 1.4}, "PBEsol against r²SCAN+rVV10": {"on_each_member's_sign": {"agree": 3, "disagree": 0}, "on_each_pair's_order": {"agree": 2, "disagree": 0, "too_close_to_tell": 1}, "mean_difference": -0.165, "mean_absolute_difference_as_percent_of_the_mean_size": 14.3, "mean_absolute_difference_in_changes_between_members_as_percent_of_their_mean_size": 8.3}, "LDA against r²SCAN+rVV10": {"on_each_member's_sign": {"agree": 3, "disagree": 0}, "on_each_pair's_order": {"agree": 2, "disagree": 0, "too_close_to_tell": 1}, "mean_difference": -0.202, "mean_absolute_difference_as_percent_of_the_mean_size": 17.6, "mean_absolute_difference_in_changes_between_members_as_percent_of_their_mean_size": 23.6}, "one-shot HSE06 against r²SCAN+rVV10": {"on_each_member's_sign": {"agree": 3, "disagree": 0}, "on_each_pair's_order": {"agree": 2, "disagree": 0, "too_close_to_tell": 1}, "mean_difference": -0.121, "mean_absolute_difference_as_percent_of_the_mean_size": 10.5, "mean_absolute_difference_in_changes_between_members_as_percent_of_their_mean_size": 6.9}, "HSE06 against r²SCAN+rVV10": {"on_each_member's_sign": {"agree": 3, "disagree": 0}, "on_each_pair's_order": {"agree": 2, "disagree": 0, "too_close_to_tell": 1}, "mean_difference": -0.121, "mean_absolute_difference_as_percent_of_the_mean_size": 10.5, "mean_absolute_difference_in_changes_between_members_as_percent_of_their_mean_size": 13.9}}}, {"quantity": "the mean surface stress, in N/m", "methods_and_checks": ["Single points, in VASP unless another code is named, on r²SCAN+rVV10 structures that the learned potential PET-MAD searched, at 0 K with static nuclei. One-shot HSE06 is HSE06's energy and levels on r²SCAN+rVV10's orbitals, without self-consistency. It hasn't been checked against measurements. A search with twice the effort, from another seed, found a lower form, by over 0.02 J/m², in 3 of 34 films with an ending or moved ions that keep their phase. The largest gain was 0.09 J/m², or 8% of their mean surface energy. The records give the forms so found, but a film with no such start may have missed as much."], "members": [{"member": "HfO2", "r²SCAN+rVV10": -1.38}, {"member": "ZrO2", "r²SCAN+rVV10": -1.31}, {"member": "Hf0.5Zr0.5O2", "r²SCAN+rVV10": -1.31}]}]}